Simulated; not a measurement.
{"material": "amorphous Ta₂O₅", "defect": "S in place of O", "method": "These results are calculated by density functional theory, in the hybrid HSE06 unless a key names another functional. The film is modelled by 6 periodic cells, with no surface, which were chosen from 8 for a low energy and a wide gap. First the learned potential PET-MAD-S 1.6 quenched them from the melt at about 70 K/ps, with springs to keep hot anions from pairing. r²SCAN then aged each by keeping whichever of over 100 local disturbances lowered it, and r²SCAN+rVV10 relaxed it to zero stress. Plain r²SCAN then relaxed its atoms once more. Each site is a random O atom of a cell. The film only relaxes about the defect, and isn't melted or annealed with it, so an impurity that was there during growth may be bonded otherwise. Our plane-wave PAW DFT code relaxed each charge at fixed volume and spin, first in r²SCAN (500 eV) from distorted starts and from the neighbouring charges' structures, and then in HSE06 (450 eV) from the best of those, at Γ. Spin–orbit coupling and zero-point motion are left out. Charged cells have Kumagai and Oba's correction, and vertical levels that of Gake et al., both in our own code, with the film's dielectric constants from perturbation theory in r²SCAN, at Γ in one to three of its cells.", "known_error": "In our tests, mostly on vacancies, H and main-group guests in oxides and nitrides, a site's thermodynamic level in HSE06 moved by 0.05 eV in VASP at the same structures (root mean square), by 0.2 in a cell four times as large, and by 0.2 with 60% more starts, which moved a mean of six sites by 0.1. Most hardly moved, and a few by 1 eV or more. Those starts moved HSE06's vertical levels by 0.4 eV, and formation energies in both HSE06 and r²SCAN by 0.2, apart from two sites in Si₃N₄. Where we compared them, HSE06's gaps of such cells lay from about 1.5 eV under measured ones (SiO₂ and AlN) to about 1 over (Nb₂O₅), so whether a level near an edge is in a real film's gap isn't settled.", "check_against_measurements": "In HSE06, eleven vertical levels in amorphous oxides were 0.9 eV from measured absorption, photoemission and detrapping energies (root mean square), which misses our bar of 0.6, though an absorption also has the attraction that these leave out. The error in a change was 1.2 eV, against 2.1 for predicting none. HSE06's thermodynamic levels in two silicate glasses failed against redox potentials in melts: under 80% of pairs were in order, and changes were worse than predicting none. A melt compensates each charge and these cells don't, and the errors follow the defect's charge, by about 1 eV for each unit.", "definitions": "A level is the Fermi level at which two relaxed charges are equal in energy, whatever barrier lies between them. A vertical level keeps the atoms of its first charge, and has no attraction between electron and hole. Each method's edges are its own highest filled and lowest empty levels of the same cell with nothing added. They can be tail states, and they and the film's own traps can lie on the miscoordinated atoms that a fast quench leaves. U is the level at which a charge gains an electron less that at which it loses one. It is given only at sites where every carrier is on or beside the defect, so its mean needn't be the difference of the mean levels. A carrier counts as spread if under about half of it lies in a sphere of 15 atoms' volume. So small a cell can't hold a shallow, hydrogen-like state. A state with no unpaired electron is spin-restricted. Each method has its own state of each charge, which is the lowest that it found, except that one with a spread carrier has to be 0.7 eV lower to count, and one with a carrier trapped elsewhere 0.5 eV. Charges that weren't tried can be lower, as the film itself can trap further carriers. A bond is any contact within 0.45 Å of the covalent radii's sum that no third atom bridges at over 80°. Formation energies have the Fermi level at the method's own valence edge, and exchange atoms with orthorhombic S₈ and O₂ molecules. They leave out what the glass itself gained, where undoing the defect shows a gain. An atom's spin or share is that in its Voronoi cell.", "charges_tried": ["+2", "+1", "0", "−1"], "site": "4 of 6", "place_angstrom": [10.63, 0.6, 5.22], "bonds_of_the_O_that_was_there_in_r2scan": "Ta at 2.09, Ta at 2.12, Ta at 2.15 Å", "the_host_cells_atoms_by_number_of_bonds_in_r2scan": {"O": {"2": 60, "3": 15}, "Ta": {"4": 1, "5": 14, "6": 14, "7": 1}}, "structure_before_relaxing_made_from_the_r2scan_host": {"lattice_angstrom": [[11.385, -0.149, 0.019], [-0.15, 11.592, -0.033], [0.018, -0.032, 11.585]], "positions_angstrom": {"O1": [10.08, 2.67, 7.03], "O2": [6.6, 0.81, 3.03], "O3": [1.36, 6.99, 7.25], "O4": [3.78, 0.42, 7.86], "O5": [0.48, 7.33, 9.8], "O6": [8.26, 4.22, 11.68], "O7": [0.49, 2.14, 9.58], "O8": [6.89, 9.37, 9.47], "O9": [7.6, 3.61, 7.08], "O10": [2.51, 10.36, 0.51], "O11": [4.69, 9.65, 7.81], "O12": [7.02, 8.35, 1.96], "O13": [11.04, 9.82, 5.12], "O14": [7.84, -1.3, 3.63], "O15": [6.18, 9.3, 5.57], "O16": [6.3, 3.47, 1.63], "O17": [4.39, 12.11, 4.33], "O18": [3.3, 6.65, 11.03], "O19": [7.62, 5.57, 5.23], "O20": [2.9, 8.93, 9.8], "O21": [3.16, 3.26, 3.51], "O22": [10.96, 4.2, 2.57], "O23": [5.86, 11.61, 6.14], "O24": [5.0, 9.76, 3.15], "O25": [5.49, 5.91, 6.39], "O26": [0.71, 3.21, 4.6], "O27": [2.99, 5.38, 8.45], "O28": [10.39, 6.23, 0.28], "O29": [1.05, 8.03, 0.74], "O30": [7.23, 1.32, 10.94], "O31": [9.91, 0.61, 10.91], "O32": [1.83, 5.92, 3.08], "O33": [3.13, 7.97, 2.15], "O34": [2.7, 1.44, 5.53], "O35": [10.83, 11.57, 8.2], "O36": [8.93, 3.02, 9.53], "O37": [5.44, 6.15, 1.56], "O38": [9.92, 4.56, 5.12], "O39": [10.57, 9.06, 7.38], "O40": [4.81, 8.71, 12.05], "O41": [4.74, -0.13, -0.85], "O42": [8.76, 2.34, 4.22], "O43": [1.4, 4.73, 10.34], "O44": [5.26, 4.44, 10.68], "O45": [5.44, 7.28, 4.06], "O46": [7.19, 8.03, 7.38], "O47": [10.53, 6.99, 5.65], "O48": [8.61, 5.39, 2.57], "O49": [8.7, 2.24, 1.59], "O50": [7.46, 10.57, 0.38], "O51": [10.63, 3.26, 0.09], "O52": [1.69, 3.47, 1.33], "O53": [5.51, 6.9, 9.08], "O54": [4.97, 2.94, 6.67], "O55": [10.93, 4.89, 8.23], "O56": [8.29, 5.77, 8.56], "O57": [1.56, 8.15, 4.63], "O58": [6.59, 11.63, 8.61], "O59": [1.82, 9.71, 7.11], "O60": [1.99, 11.42, 9.68], "O61": [3.05, 2.33, 10.8], "O62": [9.18, 7.98, 10.01], "O63": [1.12, 0.97, 0.16], "O64": [9.67, 8.7, 1.1], "O65": [7.14, 6.5, 11.04], "O66": [0.72, 9.73, 2.76], "O67": [3.63, 1.03, 1.75], "O68": [6.24, 3.42, 4.28], "O69": [1.26, 0.86, 3.19], "O70": [8.32, 10.63, 6.8], "O71": [10.82, 6.96, 3.08], "O72": [11.19, 9.85, 10.6], "O73": [8.25, 7.74, 4.51], "O74": [9.77, 11.05, 2.4], "Ta75": [10.14, 10.75, 6.67], "Ta76": [4.39, 1.2, 6.33], "Ta77": [9.17, 4.08, 8.09], "Ta78": [6.02, 10.81, 4.24], "Ta79": [3.07, 0.58, 0.01], "Ta80": [1.41, 4.15, 3.03], "Ta81": [7.3, 2.46, 2.95], "Ta82": [11.18, 10.98, 3.55], "Ta83": [1.27, 3.03, 11.06], "Ta84": [6.26, 4.25, 5.96], "Ta85": [4.24, 5.78, 9.75], "Ta86": [8.92, 2.14, 11.29], "Ta87": [6.42, 4.98, 0.48], "Ta88": [9.8, 4.78, 1.17], "Ta89": [3.02, 1.44, 3.56], "Ta90": [6.43, 11.18, 10.41], "Ta91": [1.08, 5.91, 8.8], "Ta92": [5.16, 7.96, 2.25], "Ta93": [10.33, 2.7, 5.2], "Ta94": [8.29, 9.75, 1.81], "Ta95": [1.19, 7.81, 2.8], "Ta96": [0.49, 8.29, 6.22], "Ta97": [10.72, 8.1, 11.14], "Ta98": [2.96, 10.22, 8.42], "Ta99": [6.54, 9.98, 7.49], "Ta100": [7.51, 7.32, 9.38], "Ta101": [2.94, 8.55, 11.71], "Ta102": [0.22, 0.26, 10.04], "Ta103": [6.63, 7.31, 5.51], "Ta104": [9.4, 6.22, 4.26], "S105": [10.63, 0.6, 5.22]}}, "gap_in_hse06_ev": 5.05, "gap_in_r2scan_ev": 3.94, "levels": [{"charges": "+2/+1", "above_valence_edge_in_hse06_ev": 2.83, "below_conduction_edge_in_hse06_ev": 2.23, "above_valence_edge_in_r2scan_ev": 2.04}, {"charges": "+1/0", "above_valence_edge_in_hse06_ev": 1.45, "below_conduction_edge_in_hse06_ev": 3.6, "above_valence_edge_in_r2scan_ev": 0.77}, {"charges": "0/−1", "above_valence_edge_in_hse06_ev": 4.7, "below_conduction_edge_in_hse06_ev": 0.35, "above_valence_edge_in_r2scan_ev": 3.83, "notes_on_hse06": ["Here the spin changes on the atoms beside the S, and hardly on the S itself."]}, {"charges": "+2/0", "above_valence_edge_in_hse06_ev": 2.14, "below_conduction_edge_in_hse06_ev": 2.91, "above_valence_edge_in_r2scan_ev": 1.4}], "vertical_levels": [{"from_charge": "+1", "to_charge": "0", "above_valence_edge_in_hse06_ev": 2.6, "below_conduction_edge_in_hse06_ev": 2.45}, {"from_charge": "0", "to_charge": "+1", "above_valence_edge_in_hse06_ev": 0.44, "below_conduction_edge_in_hse06_ev": 4.61}, {"from_charge": "−1", "to_charge": "0", "above_valence_edge_in_hse06_ev": 4.01, "below_conduction_edge_in_hse06_ev": 1.04}], "u_by_charge_in_hse06_ev": {"+1": -1.37, "0": 3.25}, "states_in_hse06": [{"charge": "+2", "unpaired_electrons": 0, "carriers": "on or beside the defect", "lowest_of_the_charges_tried_at_fermi_levels": "below 2.14 eV", "formation_energy_in_r2scan_ev": 0.2, "correction_included_in_hse06_ev": 0.36, "bonds_of_the_added_S": "O at 1.73, Ta at 2.56 Å", "new_bonds_between_anions": ["O1–S105 at 1.73 Å"], "other_minima": [{"uncorrected_energy_over_this_in_hse06_ev": 0.19, "unpaired_electrons": 0}], "unpaired_electrons_tried_in_either_method": [0, 2], "starts": {"HSE06": 2, "r²SCAN": 21}, "largest_force_ev_per_angstrom": 0.012, "relaxed_positions_of_atoms_that_moved_over_0.15_angstrom": {"O1": [10.22, 1.22, 5.97], "O2": [5.78, 1.12, 3.48], "O3": [1.08, 6.81, 7.06], "O4": [3.69, 0.62, 7.72], "O5": [0.43, 7.25, 9.61], "O6": [8.37, 4.19, 12.09], "O7": [0.41, 2.19, 9.79], "O9": [8.63, 3.49, 6.7], "O11": [4.74, 9.83, 7.84], "O13": [11.53, 10.26, 5.28], "O14": [7.5, -0.93, 3.24], "O16": [6.09, 3.43, 1.49], "O17": [3.95, 11.5, 4.77], "O19": [7.98, 5.65, 5.09], "O20": [2.97, 9.08, 9.88], "O21": [2.59, 2.91, 2.91], "O22": [10.57, 3.49, 3.08], "O23": [6.04, 11.6, 6.09], "O24": [4.82, 9.56, 3.21], "O25": [6.01, 5.65, 6.37], "O26": [0.65, 3.13, 4.93], "O28": [10.38, 6.1, 0.07], "O29": [1.03, 8.03, 0.46], "O31": [9.81, 0.67, 11.03], "O32": [2.01, 5.64, 3.87], "O33": [3.02, 7.66, 2.18], "O34": [3.65, 2.26, 5.13], "O35": [10.86, 11.48, 8.35], "O36": [8.73, 3.05, 9.71], "O38": [10.3, 4.95, 5.24], "O39": [10.65, 8.98, 7.18], "O40": [4.74, 8.66, 12.2], "O41": [4.64, -0.12, -1.03], "O42": [8.19, 3.04, 4.31], "O44": [5.38, 4.53, 10.61], "O45": [5.61, 7.18, 4.11], "O47": [11.14, 7.49, 4.79], "O48": [8.85, 5.62, 2.55], "O49": [8.26, 1.86, 1.77], "O50": [7.46, 10.5, 0.24], "O51": [10.49, 3.11, 0.3], "O52": [0.9, 4.33, 1.37], "O54": [5.87, 2.73, 6.69], "O55": [10.94, 4.59, 8.24], "O57": [2.17, 8.25, 4.83], "O59": [1.93, 9.67, 7.3], "O60": [1.98, 11.56, 9.76], "O61": [2.93, 2.45, 11.24], "O62": [9.23, 7.95, 9.83], "O63": [1.07, 0.96, 0.32], "O64": [9.54, 8.53, 0.97], "O66": [0.64, 9.2, 2.84], "O67": [3.91, 0.89, 1.68], "O68": [5.9, 3.83, 4.11], "O69": [1.7, 0.4, 3.33], "O70": [8.44, 10.55, 6.93], "O71": [11.2, 6.14, 2.74], "O73": [8.46, 7.88, 4.53], "O74": [9.88, 10.72, 2.35], "Ta76": [4.7, 1.26, 6.33], "Ta77": [9.13, 4.21, 8.36], "Ta78": [5.81, 10.7, 4.26], "Ta80": [1.21, 4.07, 3.31], "Ta81": [6.86, 2.54, 2.92], "Ta82": [11.45, 10.69, 3.41], "Ta83": [1.13, 3.09, 11.26], "Ta84": [6.81, 4.09, 5.68], "Ta86": [8.77, 2.17, 11.52], "Ta88": [10.21, 4.85, 1.36], "Ta89": [3.39, 1.24, 3.48], "Ta93": [10.13, 3.09, 4.96], "Ta95": [1.48, 7.45, 3.3], "Ta96": [0.8, 8.41, 6.23], "Ta98": [3.06, 10.41, 8.52], "Ta102": [0.12, 0.27, 10.25], "Ta103": [6.84, 7.24, 5.48], "Ta104": [9.61, 6.38, 4.13], "S105": [9.75, 0.56, 4.45]}}, {"charge": "+1", "unpaired_electrons": 1, "carriers": "on or beside the defect", "formation_energy_in_r2scan_ev": 2.24, "correction_included_in_hse06_ev": 0.16, "bonds_of_the_added_S": "Ta at 2.56, Ta at 2.60, Ta at 2.62 Å", "atoms_with_most_spin": [{"atom": "S105", "spin": 0.77}, {"atom": "O13", "spin": 0.11, "from_the_added_atom_angstrom": 2.6, "bonds": "Ta at 1.99, Ta at 2.03, Ta at 2.32 Å"}], "unpaired_electrons_tried_in_either_method": [1], "starts": {"HSE06": 1, "r²SCAN": 26}, "largest_force_ev_per_angstrom": 0.032, "relaxed_positions_of_atoms_that_moved_over_0.15_angstrom": {"O1": [10.13, 3.1, 6.84], "O2": [6.59, 0.95, 3.32], "O3": [1.16, 6.76, 6.9], "O5": [0.61, 7.45, 9.7], "O6": [8.37, 4.26, 11.85], "O13": [11.4, 10.19, 5.23], "O14": [7.8, -1.25, 3.49], "O17": [4.31, 11.95, 4.37], "O21": [3.13, 3.17, 3.33], "O22": [10.87, 3.91, 2.79], "O27": [3.0, 5.64, 8.39], "O28": [10.43, 6.09, -0.05], "O32": [1.77, 5.86, 3.36], "O33": [3.06, 7.83, 2.16], "O35": [10.9, 11.19, 8.33], "O38": [10.19, 5.18, 5.19], "O39": [10.54, 8.61, 7.01], "O42": [8.71, 2.87, 4.21], "O43": [1.41, 4.63, 10.08], "O47": [11.06, 7.54, 4.49], "O49": [8.6, 2.08, 1.63], "O52": [1.6, 3.82, 1.21], "O53": [5.49, 7.02, 9.2], "O55": [10.81, 5.06, 8.37], "O57": [2.05, 8.27, 4.53], "O59": [1.82, 9.55, 7.18], "O64": [9.58, 8.54, 1.04], "O66": [0.66, 9.55, 2.75], "O68": [6.13, 3.61, 4.2], "O70": [8.37, 10.44, 6.98], "O71": [10.76, 6.45, 2.46], "O72": [11.22, 9.8, 10.76], "O73": [8.35, 7.87, 4.53], "O74": [9.8, 10.89, 2.26], "Ta75": [10.18, 10.39, 6.83], "Ta82": [11.22, 10.89, 3.38], "Ta88": [9.97, 4.88, 1.25], "Ta93": [10.37, 3.31, 5.03], "Ta95": [1.12, 7.65, 2.85], "Ta96": [0.85, 8.3, 5.95], "Ta102": [0.21, 0.19, 10.19], "Ta104": [9.4, 6.4, 4.0], "S105": [10.08, 0.71, 5.12]}}, {"charge": "0", "unpaired_electrons": 0, "lowest_of_the_charges_tried_at_fermi_levels": "above 2.14 eV and below 4.70 eV", "formation_energy_in_r2scan_ev": 3.0, "bonds_of_the_added_S": "Ta at 2.48, Ta at 2.50, Ta at 2.59 Å", "unpaired_electrons_tried_in_either_method": [0], "starts": {"HSE06": 1, "r²SCAN": 17}, "largest_force_ev_per_angstrom": 0.026, "relaxed_positions_of_atoms_that_moved_over_0.15_angstrom": {"O1": [10.12, 3.01, 6.87], "O2": [6.6, 0.94, 3.32], "O3": [1.14, 6.77, 6.91], "O5": [0.61, 7.45, 9.67], "O6": [8.35, 4.26, 11.83], "O13": [11.48, 10.1, 5.24], "O14": [7.79, -1.29, 3.47], "O17": [4.3, 11.96, 4.38], "O21": [3.07, 3.16, 3.33], "O22": [10.84, 3.91, 2.7], "O27": [3.0, 5.66, 8.38], "O28": [10.45, 6.1, -0.08], "O32": [1.72, 5.85, 3.36], "O33": [3.04, 7.84, 2.16], "O34": [2.78, 1.6, 5.5], "O35": [10.96, 11.26, 8.29], "O38": [10.15, 5.05, 5.17], "O39": [10.55, 8.68, 7.0], "O42": [8.62, 3.03, 4.15], "O43": [1.43, 4.64, 10.07], "O47": [11.06, 7.43, 4.54], "O49": [8.57, 2.07, 1.61], "O52": [1.6, 3.83, 1.19], "O53": [5.49, 7.02, 9.2], "O55": [10.81, 5.03, 8.35], "O57": [2.02, 8.3, 4.51], "O59": [1.86, 9.53, 7.2], "O64": [9.57, 8.53, 1.0], "O66": [0.46, 9.49, 2.78], "O68": [6.03, 3.56, 4.18], "O70": [8.4, 10.43, 7.08], "O71": [10.74, 6.46, 2.45], "O73": [8.37, 7.82, 4.55], "O74": [9.78, 10.9, 2.23], "Ta75": [10.21, 10.49, 6.79], "Ta81": [7.22, 2.6, 2.94], "Ta88": [9.96, 4.91, 1.22], "Ta93": [10.3, 3.15, 5.05], "Ta95": [1.1, 7.68, 2.86], "Ta96": [0.82, 8.33, 5.94], "Ta104": [9.41, 6.34, 4.01], "S105": [9.86, 0.6, 5.06]}}, {"charge": "−1", "unpaired_electrons": 1, "carriers": "on or beside the defect", "lowest_of_the_charges_tried_at_fermi_levels": "above 4.70 eV", "formation_energy_in_r2scan_ev": 6.84, "correction_included_in_hse06_ev": -0.02, "bonds_of_the_added_S": "Ta at 2.47, Ta at 2.49, Ta at 2.51 Å", "atoms_with_most_spin": [{"atom": "Ta82", "spin": 0.45, "from_the_added_atom_angstrom": 2.5, "bonds": "O at 1.85, O at 1.92, O at 1.92, O at 2.01, S at 2.47 Å"}, {"atom": "Ta93", "spin": 0.1, "from_the_added_atom_angstrom": 2.5, "bonds": "O at 1.87, O at 1.88, O at 1.94, O at 1.96, O at 2.40, S at 2.49 Å"}], "unpaired_electrons_tried_in_either_method": [1], "starts": {"HSE06": 1, "r²SCAN": 13}, "largest_force_ev_per_angstrom": 0.048, "relaxed_positions_of_atoms_that_moved_over_0.15_angstrom": {"O1": [10.16, 3.06, 6.84], "O2": [6.54, 0.91, 3.3], "O3": [1.14, 6.77, 6.92], "O5": [0.63, 7.45, 9.69], "O6": [8.37, 4.23, 11.83], "O13": [11.47, 10.09, 5.27], "O14": [7.78, -1.29, 3.48], "O17": [4.26, 11.88, 4.44], "O19": [7.6, 5.58, 5.03], "O21": [3.07, 3.19, 3.19], "O22": [10.81, 3.85, 2.76], "O27": [3.03, 5.67, 8.38], "O28": [10.45, 6.08, -0.07], "O32": [1.76, 5.86, 3.41], "O33": [3.05, 7.84, 2.15], "O34": [2.9, 1.79, 5.49], "O35": [10.95, 11.25, 8.32], "O38": [10.1, 5.04, 5.17], "O39": [10.55, 8.67, 7.05], "O42": [8.59, 3.02, 4.12], "O43": [1.45, 4.61, 10.04], "O47": [11.04, 7.44, 4.55], "O49": [8.52, 2.03, 1.6], "O52": [1.51, 3.98, 1.16], "O53": [5.51, 7.02, 9.21], "O54": [5.16, 2.89, 6.75], "O55": [10.82, 5.05, 8.39], "O57": [2.04, 8.29, 4.54], "O59": [1.85, 9.52, 7.22], "O64": [9.56, 8.51, 1.0], "O66": [0.54, 9.5, 2.79], "O68": [5.97, 3.47, 4.22], "O69": [1.35, 0.72, 3.25], "O70": [8.4, 10.42, 7.07], "O71": [10.76, 6.42, 2.46], "O72": [11.22, 9.81, 10.74], "O73": [8.37, 7.8, 4.59], "O74": [9.78, 10.86, 2.23], "Ta75": [10.22, 10.48, 6.82], "Ta81": [7.19, 2.57, 2.94], "Ta88": [9.98, 4.88, 1.24], "Ta91": [1.08, 6.0, 8.68], "Ta93": [10.32, 3.1, 4.98], "Ta95": [1.1, 7.72, 2.87], "Ta96": [0.8, 8.33, 5.94], "Ta102": [0.23, 0.21, 10.19], "Ta104": [9.41, 6.32, 4.01], "S105": [9.9, 0.65, 5.13]}}]}